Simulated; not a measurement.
{"formula": "CaTa4O11", "space_group": "P6_322", "property": "relaxed structure and ground state", "method": {"name": "rev-vdW-DF2", "program": "VASP 6.6.1", "in_general": "The crystal is relaxed with density functional theory in VASP, a plane-wave PAW code, using rev-vdW-DF2, a nonlocal van der Waals functional, with spin. DFT starts from a learned potential's guess (PET-MAD or PET-OMat) where that lies near the starting structure, and from the starting structure too where the guess goes far. A few collinear magnetic orders are tried wherever a moment survives, and the relaxation keeps the starting symmetry unless such an order lowers it. All this is at 0 K, for perfectly ordered crystals, without zero-point energy, spin–orbit coupling or a Hubbard U. VASP gives the energies, forces and stresses, and our own optimiser moves the atoms and the cell, with the stress corrected for the finite cutoff."}, "values": {"volume_Å3_per_atom": 12.99, "density_g_per_cm3": 7.51, "formation_energy_eV_per_atom": -3.107, "band_gap_eV": 3.61, "least_direct_gap_eV": 3.67, "magnetic_order": "none"}, "structure": {"cell": {"a": 6.237, "c": 12.34}, "sites": [["Ca", "2c", "1/3", "2/3", 0.25], ["Ta", "2d", "1/3", "2/3", 0.75], ["Ta", "6g", 0.6405, 0, 0], ["O", "4f", "1/3", "2/3", 0.0344], ["O", "6g", 0.2469, 0, 0], ["O", "12i", 0.0539, 0.4324, 0.6561]], "relaxed_in": "rev-vdW-DF2", "starting_structure": "a measured one from the Crystallography Open Database", "before_relaxation": {"space_group": "P6_322", "cell": {"a": 6.217, "c": 12.271}, "sites": [["Ca", "2c", "1/3", "2/3", 0.25], ["Ta", "2d", "1/3", "2/3", 0.75], ["Ta", "6g", 0.6411, 0, 0], ["O", "4f", "1/3", "2/3", 0.038], ["O", "6g", 0.25, 0, 0], ["O", "12i", 0.059, 0.43, 0.656]]}}, "measured": ["Measured at an unlisted temperature: a = 6.217 Å and c = 12.271 Å (Isobe et al., Acta Crystallographica B 31, 908, 1975; COD 2106525). The relaxed volume is 1.2% larger. In the measured cell, the relaxed fractional coordinates put every atom within 0.05 Å of its measured place."], "notes_on_the_results": {"notes": ["Relaxed CaTa₄O₁₁: space group P6_322, 32 atoms in the primitive cell, 12.99 Å³ per atom, 7.51 g/cm³", "Neighbours: Ca has 8 O (6 at 2.46 and 2 at 2.66 Å). Ta1 has 6 O at 1.99 Å [TaO₆ octahedron, angles 82 to 101°]. Ta2 has 7 O (6 at 1.97 to 2.05 and 1 at 2.45 Å) [TaO₇ pentagonal bipyramid]. O1 has 3 Ta at 2.05 Å and 1 Ca at 2.66 Å. O2 has 3 Ta (2 at 1.99 and 1 at 2.45 Å, the nearest two 156° apart). O3 has 2 Ta at 1.97 and 1.99 Å (136° apart) and 1 Ca at 2.46 Å. The shortest Ta–Ta distance is 3.47 Å and Ca–Ta 3.60 Å.", "Formation energy: −3.107 eV per atom, from fcc Ca (space group Fm-3m), bcc Ta (space group Im-3m) and O₂ molecules.", "Magnetism: no moments survive from a start with parallel spins.", "Band gap (rev-vdW-DF2): 3.61 eV, indirect, from A to a point near k = (0.18, 0.18, 0.22). The least direct gap is 3.67 eV, at a point near k = (0, 0, 0.25). Here k is in the reciprocal axes of the conventional cell."]}, "run_times": {"this_calculation": ["The learned potential PET-MAD, first guess at the structure, which DFT may not use (32 atoms): 18 s on 4 vCPUs (AMD EPYC).", "VASP, rev-vdW-DF2 single point, 2 runs (32 atoms): 2.2 min (18 k-points, spin-polarised, light settings) and 2.6 min (75 k-points) on 32 vCPUs (Intel Xeon).", "The learned potential PET-OMat, finite-difference Hessian to precondition DFT's relaxation (32 atoms): 10 s on 4 vCPUs (Intel Xeon).", "VASP, rev-vdW-DF2 relaxation (32 atoms, 18 k-points, 3 steps): 4.4 min on 32 vCPUs (AMD EPYC).", "VASP, rev-vdW-DF2 single point with band energies (32 atoms, 32 k-points, bands at 62 k-points): 6.4 min on 32 vCPUs (Intel Xeon).", "Together these used 8.4 vCPU-hours."]}}